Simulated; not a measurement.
{"material": "amorphous Ti₅₉Zr₂₄Co₁₇", "nominal_atomic_percent": {"Co": 17.0, "Ti": 59.0, "Zr": 24.0}, "how_its_cells_were_made": "The learned potential PET-OMat-S 1.0 cooled 6 melts of about 100 atoms (starting temperature 1500 to 1800 K) at 12 to 14 K/ps, with its pressure corrected to DFT's, to 45% of their starting temperature, and then to 300 K in a few ps. VASP, in r²SCAN at one k-point, with collinear spin from a ferromagnetic start, then relaxed each glass's atoms and volume at 0 K. So fast a quench leaves more disorder than a real glass has, and the composition may really crystallise or unmix.", "cell": "Number 2 of 6. One cell's values scatter about the glass's.", "atoms_in_the_cell": {"Co": 18, "Ti": 61, "Zr": 25}, "structure": {"method": "A learned potential's quench, relaxed in r²SCAN by VASP.", "cubic_cell_side_angstrom": 12.176, "positions_angstrom": {"Co": [[7.24, 7.76, 10.81], [6.83, 0.87, 7.34], [0.12, 9.29, 0.78], [10.52, 0.51, 8.41], [5.76, 7.31, 7.99], [9.27, 6.1, 0.83], [2.07, 8.23, 4.89], [10.03, 1.93, 4.85], [8.86, 4.16, 8.22], [6.22, 3.46, 0.98], [8.28, 10.22, 10.15], [7.31, 4.96, 4.77], [4.22, 0.38, 0.48], [10.81, 7.81, 8.15], [3.32, 7.77, 2.32], [4.91, 10.93, 4.3], [0.5, 11.34, 7.15], [0.19, 4.41, 10.75]], "Ti": [[4.1, 2.67, 1.24], [2.61, 10.49, 5.33], [5.58, 6.22, 5.74], [10.58, 8.29, 2.06], [8.01, 3.49, 11.28], [10.81, 5.48, 2.62], [8.44, 8.25, 8.82], [4.59, 8.65, 4.01], [11.45, 11.26, 1.86], [8.96, 1.88, 7.34], [0.8, 9.63, 10.02], [11.21, 5.03, 7.62], [6.09, 1.48, 11.55], [9.36, 0.56, 3.1], [11.19, 2.72, 2.88], [6.87, 2.57, 9.04], [10.4, 4.11, 0.32], [4.06, 2.16, 8.37], [5.03, 10.73, 6.8], [8.51, 0.45, 10.09], [5.09, 1.31, 5.91], [6.27, 3.82, 6.77], [2.9, 10.9, 8.53], [2.01, 0.82, 1.59], [10.67, 10.29, 8.62], [4.29, 10.67, 1.82], [1.86, 10.05, 2.52], [5.07, 8.22, 0.87], [8.41, 6.3, 6.99], [4.9, 6.91, 10.72], [7.59, 2.17, 4.86], [2.37, 5.63, 11.15], [11.85, 6.52, 0.09], [8.0, 8.11, 0.83], [0.83, 8.97, 7.23], [9.37, 10.03, 3.7], [2.13, 8.26, 0.07], [2.29, 0.68, 6.7], [1.3, 11.31, 12.01], [0.98, 4.41, 1.31], [6.83, 9.64, 2.68], [10.84, 11.47, 11.09], [5.63, 12.01, 9.27], [3.76, 8.12, 6.64], [3.02, 8.27, 9.27], [5.98, 6.43, 2.76], [8.89, 10.92, 0.99], [1.62, 6.17, 6.71], [5.73, 9.27, 9.26], [6.82, 5.64, 0.14], [6.84, 5.58, 9.25], [3.69, 0.66, 3.65], [1.95, 2.85, 11.54], [3.86, 5.53, 1.25], [7.94, 10.97, 7.88], [8.79, 1.44, 0.6], [3.29, 0.79, 10.54], [9.7, 8.95, 6.41], [0.27, 4.49, 4.85], [3.74, 10.27, 11.1], [1.5, 3.75, 8.79]], "Zr": [[2.15, 3.0, 3.38], [6.5, 10.63, 11.9], [0.56, 0.48, 4.19], [11.9, 2.26, 6.73], [8.29, 3.79, 2.4], [10.51, 2.84, 9.73], [11.27, 6.96, 5.25], [6.89, 8.72, 6.01], [8.46, 7.06, 3.84], [1.03, 7.06, 2.66], [9.56, 5.85, 10.22], [3.03, 3.49, 6.18], [6.43, 0.76, 2.31], [7.31, 11.54, 5.0], [3.86, 5.52, 8.34], [5.38, 3.61, 3.75], [12.02, 9.65, 4.4], [11.62, 1.55, 0.29], [10.27, 11.8, 5.98], [4.8, 3.95, 10.74], [9.6, 4.29, 5.35], [0.45, 6.71, 9.41], [3.25, 5.77, 4.18], [10.26, 8.74, 11.22], [0.66, 0.71, 9.36]]}}, "density": {"method": "The volume that VASP's r²SCAN gave after the learned potential's quench.", "known_error": "Against 31 measured amorphous metals it was 3% high on average, and its root-mean-square error in a change was 9%.", "g_per_cm3": 5.76}}